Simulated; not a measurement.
{"formula": "LaMn6As4", "space_group": "P-6m2", "property": "magnetic moments under pressure", "method": {"name": "r²SCAN, from cells of slightly less and more volume with the shape and atoms relaxed, at 0 K", "program": "dft", "known_error": "In our tests of r²SCAN on three strongly magnetic metals, the net moment's fall with pressure was within 12% of the measured one in two of them, but three times too small in YFe₂, and in 29 crystals whose d ln m/d ln V was 1 or more, another meta-GGA found no magnetic order in half, and typically differed by a factor of two in the rest."}, "notes": ["r²SCAN can give V, Cr or Mn moments that are too large, or that the real metal lacks, and may then make it far too soft. In one test, on ten metals in which a third or more of the atoms were of those elements and had at least 1 μB, three bulk moduli were 24 to 43% below the measured ones, and the rest within 18%.", "The remaining notes are on the crystal's structure and ground state.", "r²SCAN can give a metal moments that are too large, or that the real one lacks, and can choose the wrong order.", "r²SCAN's large moments on Mn made several metals' volumes over 5% too large in our tests."], "caution": "The crystal's structure or ground state is in some doubt; see the notes after the results.", "structure": {"cell": {"a": 7.537, "c": 3.919}, "sites": [["La", "1a", 0, 0, 0], ["Mn", "3j", 0.5378, 0.4622, 0], ["Mn", "3k", 0.2071, 0.7929, 0.5], ["As", "1c", "1/3", "2/3", 0], ["As", "3k", 0.8195, 0.1805, 0.5]], "relaxed_in": "r²SCAN", "starting_structure": "a guess, made by putting other elements into a known structure and scaling its cell"}, "values": {"log_moment_slope_with_log_volume": 0.6, "hydrostatic_bulk_modulus_GPa": 71.8}, "ground_state": {"method": "r²SCAN", "program": "dft", "energy_above_hull_meV_per_atom": 94, "magnetic_order": "ferrimagnetic"}, "notes_on_the_results": {"notes": ["With 2% less and more volume (steps of 0.02 in ln V), and the shape and atoms relaxed, in the same magnetic order, the pressure changes by +1.48 and −1.39 GPa, which is a bulk modulus of 71.8 GPa. Each 1% of volume changes a by 0.37% and c by 0.26%.", "The integral of the spin density's size, which is 2.25 μB per atom, changes by −1.24% when squeezed and by +1.17% when stretched, so d ln m/d ln V is 0.60. The net moment changes by +0.027 and −0.024 μB per formula unit.", "The remaining notes are on the crystal's structure and ground state.", "A non-collinear magnetic order, of which none was calculated, is likely to be lower.", "In its magnetic order, a distortion strains the crystal by up to 0.4% and shifts atoms by up to 0.03 Å, which is averaged out in the structure that is given."]}, "run_times": {"this_property": ["r²SCAN relaxation in a fixed cell, 6 runs (11 atoms, 480 k-points, spin-polarised): from 31 s (2 steps) to 8.1 min (5 steps) on 16 vCPUs, summing to 15 min."]}}